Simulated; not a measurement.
{"formula": "ScGa7N8", "space_group": "Cm", "property": "barrier to an ion's migration", "of": {"ion": "Sc", "charge": 3, "mechanism": "vacancy", "path": "the easiest"}, "method": {"name": "a search for hops in the learned potential PET-MAD, which gave no path to be calculated in r²SCAN", "program": "UPET 0.3.1 and ASE 3.30", "known_error": "Ions with a charge of over 2, whose supercells err more, weren't tested against measurements, but plain r²SCAN missed 15 measured barriers of other vacancies by 0.12 eV on average."}, "notes": ["The search ran in the learned potential PET-MAD, in a supercell of 64 atoms that repeats every 10.0 Å, with the crystal's lattice held. The potential has no notion of charge.", "Every barrier, place, length and energy here, but the perfect crystal's, comes from structures that the learned potential relaxed and DFT didn't.", "Within one search, any second potential only recalculates the energies, with no atom moved, and its figures aren't given here.", "The remaining notes are on the crystal's structure and ground state.", "The gap in r²SCAN is typically 20 to 30% too narrow, by our tests."], "values": {"barrier_eV": null}, "structure": {"cell": {"a": 10.434, "b": 6.445, "c": 7.64, "beta": 133}, "sites": [["Sc", "2a", 0, 0, 0], ["Ga", "2a", 0.0884, 0, 0.6671], ["Ga", "2a", 0.504, 0, 0.0043], ["Ga", "2a", 0.5812, 0, 0.6645], ["Ga", "4b", 0.2518, 0.2526, 0.5012], ["Ga", "4b", 0.338, 0.248, 0.1709], ["N", "2a", 0.1984, 0, 0.9997], ["N", "2a", 0.2771, 0, 0.6679], ["N", "2a", 0.6937, 0, 0.0023], ["N", "2a", 0.7623, 0, 0.6538], ["N", "4b", 0.027, 0.2599, 0.1763], ["N", "4b", 0.4406, 0.2518, 0.5021]], "relaxed_in": "r²SCAN", "starting_structure": "an ordered model of a disordered alloy, made by putting other elements into a structure from the Materials Project or the Crystallography Open Database and relaxing it with the learned potential PET-OMat"}, "ground_state": {"method": "r²SCAN", "program": "dft", "energy_above_hull_meV_per_atom": 71, "magnetic_order": "none"}, "notes_on_the_results": {"notes": ["No barrier is given, since the search in the learned potential found no path through the crystal among the hops of up to 7.5 Å that it screened. It dropped 3 of those, for lying over about 5 eV halfway or for sliding to another resting place. Longer hops weren't tried."]}, "run_times": {"this_property": ["The learned potential PET-MAD, relaxations and nudged elastic bands for a vacancy's hops (63 atoms, minima and saddles relaxed again with 319 atoms): 53 s on 16 vCPUs (Intel Xeon)."]}}